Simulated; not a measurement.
{"formula": "Ca2LaNi4Al2", "space_group": "C2/m", "property": "orbital make-up of the electronic states", "method": {"name": "r²SCAN, with Löwdin's projections of the states", "program": "our DFT code", "known_error": "In our tests on 61 crystals, our DFT code and VASP agreed within 0.05 eV on a centre and 1 point on a share nine times in ten, but another choice of orbitals often changes a share by 10 to 60% of itself, and typically moves a centre by 0.1 eV, or by 0.3 for an early metal's d and 0.7 for a metal's p."}, "notes": ["Our DFT code projects the states on free atoms' orbitals, made orthogonal by Löwdin's method, and our own script averages over energy, so counts and shares are approximate.", "A shell's centre is the mean energy of the middle 80% of its filled states, over all its element's atoms, and its marks are the means around their 10% and 90% points. Its count includes its share of the bonds, so a formally empty shell has one too.", "Energies are from the Fermi level, and states are counted down to −12 eV, or −17 for La 5d and Al 3p. A shell may have gaps between its marks, so its centre is a mean and needn't be a level. Weight in a distant band can pull a mark far out, and the centre too.", "Densities of states are of both spins, and are converged to about 5%, except beside narrow peaks and in dips. Those at the Fermi level are averaged over about 0.1 eV, so beside a steep edge they take in its tail.", "The rest of the states lies in shells that aren't named, such as most elements' outer s, or in no orbital, as between the atoms. Most metals' empty p shells aren't projected on, so their neighbours' counts and shares take in part of that weight.", "The empty d shell of Ca is projected on for the shares, and not for the counts.", "The d shells of Ca and La are wide enough to take in part of the neighbours' states, so their weight in the filled states and at the Fermi level can be too high.", "The f shell of La is empty in the free atom, so its count is mixed in from other states, and its weight in the filled states and at the Fermi level depends much on the projection."], "structure": {"cell": {"a": 10.215, "b": 4.141, "c": 8.234, "beta": 100.09}, "sites": [["Ca", "4i", 0.3738, 0, 0.6117], ["La", "2a", 0, 0, 0], ["Ni", "4i", 0.0874, 0, 0.6448], ["Ni", "4i", 0.2597, 0, 0.9139], ["Al", "4i", 0.3229, 0, 0.2157]], "relaxed_in": "r²SCAN", "starting_structure": "a calculated one from the Open Quantum Materials Database"}, "values": {"filled_shells": {"La 5d": {"electrons_per_atom": 2.3, "centre_eV": -2.41, "lower_mark_eV": -5.5, "upper_mark_eV": -0.4}, "La 4f": {"electrons_per_atom": 0.2, "centre_eV": -1.69, "lower_mark_eV": -3.5, "upper_mark_eV": -0.3}, "Ni 3d": {"electrons_per_atom": 9.0, "centre_eV": -1.76, "lower_mark_eV": -2.9, "upper_mark_eV": -0.9}, "Al 3p": {"electrons_per_atom": 2.6, "centre_eV": -2.53, "lower_mark_eV": -4.5, "upper_mark_eV": -0.4}}, "states_at_the_fermi_level_per_eV_per_atom": 0.6, "mean_states_per_eV_per_atom_in_ranges_from_the_fermi_level": {"−1.5 to 0 eV": 1.27, "−0.3 to 0 eV": 0.62, "0 to 0.3 eV": 0.6, "0 to 1.5 eV": 0.67}, "shares_at_the_fermi_level_percent": {"Ni 3d": 34, "Al 3p": 25, "La 5d": 12, "Ca 3d": 11, "La 4f": 2, "the rest": 18}, "states_at_the_fermi_level_per_eV_per_atom_of_its_element": {"Ca 3d": 0.29, "La 5d": 0.63, "La 4f": 0.088, "Ni 3d": 0.45, "Al 3p": 0.66}}, "ground_state": {"method": "r²SCAN", "program": "our DFT code", "energy_above_hull_meV_per_atom": 29, "magnetic_order": "none"}, "notes_on_the_results": {"notes": ["Within 1.5 eV of the Fermi level the density of states, per eV and atom and averaged over about 0.1 eV, is highest (3.72) at the lower end of that range. Within 1.5 eV of the Fermi level it is lowest (0.58) at −0.30 eV."]}, "run_times": {"this_property": ["Our DFT code, r²SCAN single point with density of states, 2 runs (9 atoms, 405 k-points, 2,312-point k-mesh for the density of states): 42 to 47 s each on 16 vCPUs (AMD EPYC).", "Of these, the runs added for the analysis of the shells (methods run: r²SCAN) used 13 vCPU-minutes.", "Of these, the runs added for the analysis of the Fermi level (methods run: r²SCAN) used 11 vCPU-minutes.", "A calculation may also rest on runs that weren't added for it."]}}